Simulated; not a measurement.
{"formula": "K3HPo", "space_group": "Pm-3m", "property": "electric field gradients and quadrupole couplings", "method": {"name": "r²SCAN+rVV10", "program": "dft", "known_error": "In our tests on 74 crystals, 83 quadrupole couplings of various elements lay typically 10% from the measured ones, and within 25% four times in five, though small ones can be far off."}, "notes": ["The gradients are for atoms at rest. Vzz is the tensor's principal value of largest size. A coupling is the size of eQVzz/h, for the isotope's tabulated quadrupole moment Q (Stone, IAEA, INDC(NDS)-0833, 2021).", "Spin–orbit coupling is left out, which can move the gradients at and beside Po. In our tests it moved some heavy elements' by next to nothing, and Bi's in Bi₂Se₃ by over half.", "Our tests had no ²H.", "The remaining notes are on the crystal's structure and ground state.", "Nearly all the compounds of Po from which the hull is built are copies of like elements' compounds, so a missing competing phase is likelier than usual.", "Without spin–orbit coupling, the gap in r²SCAN+rVV10 of a compound of Pb, Bi or Po can be far wider than the real one, as it is in PbTe and Bi₂Te₃.", "With spin–orbit coupling a gap in r²SCAN+rVV10 is usually too narrow, so it needn't be nearer the real one than the gap without."], "structure": {"cell": {"a": 5.375}, "sites": [["K", "3c", 0, 0.5, 0.5], ["H", "1b", 0.5, 0.5, 0.5], ["Po", "1a", 0, 0, 0]], "relaxed_in": "r²SCAN+rVV10", "starting_structure": "a guess, made by putting other elements into another crystal's structure, with its cell estimated from like compounds, by learned potentials and a fit to DFT's volumes"}, "values": {"sites": {"K": {"Vzz_1e21_V_per_m2": -1.44, "asymmetry": 0.0, "Vzz_axis": "along ⟨100⟩ (towards a neighbouring H)", "isotope": "39K", "quadrupole_coupling_size_MHz": 2.1, "highest_NQR_line_MHz": 1.05}, "H": {"Vzz_1e21_V_per_m2": 0.0}, "Po": {"Vzz_1e21_V_per_m2": 0.0}}}, "ground_state": {"method": "r²SCAN+rVV10", "program": "dft", "energy_above_hull_meV_per_atom": 0, "magnetic_order": "none"}, "notes_on_the_results": {"notes": ["Among the atoms of K, Vzz lies along 3 different directions."]}, "run_times": {"this_property": ["r²SCAN+rVV10 single point with electric field gradients (5 atoms, 256 k-points): 8 s on 4 vCPUs (Intel Xeon)."]}}